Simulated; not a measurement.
{"formula": "Na5MnZr2F15", "space_group": "Cmcm", "property": "electric field gradients and quadrupole couplings", "method": {"name": "r²SCAN+U (U = 1.7 eV on Mn)", "program": "dft", "known_error": "In our tests on 74 crystals, none a known magnet or with a U, 83 quadrupole couplings lay typically 10% from the measured ones, but small ones can be far off, and in four salts with nearly degenerate d orbitals Fe's Mössbauer splittings were mostly 1.6 to 3 times too large."}, "notes": ["The gradients are for atoms at rest. Vzz is the tensor's principal value of largest size. A coupling is the size of eQVzz/h, for the isotope's tabulated quadrupole moment Q (Stone, IAEA, INDC(NDS)-0833, 2021). A site's number counts its element's sites in the structure's order.", "The gradients are those of the magnetic state, whose order, uneven filling of the orbitals or slight distortion can give a site a gradient or an asymmetry that the structure's symmetry forbids. Where it makes a site's atoms differ, the largest is given. An NQR line leaves out the hyperfine field of that order, which would split it.", "The remaining notes are on the crystal's structure and ground state.", "In our tests on five chlorides and bromides, the gap in r²SCAN with a U was up to 1.5 eV too narrow. We have tested no fluoride, whose gap may be several eV too narrow.", "r²SCAN+U can choose the wrong magnetic order, or give one to a crystal that really has none."], "caution": "Some of these results are doubtful; see the notes after them.", "values": {"sites": {"Na1": {"Vzz_1e21_V_per_m2": 0.8, "asymmetry": 0.95, "Vzz_axis": "at 83° to its shortest bond (to F)", "isotope": "23Na", "quadrupole_coupling_size_MHz": 2.0, "highest_NQR_line_MHz": 1.14}, "Na2": {"Vzz_1e21_V_per_m2": 0.27, "asymmetry": 0.13, "Vzz_axis": "at 37° to its shortest bond (to F)", "isotope": "23Na", "quadrupole_coupling_size_MHz": 0.679, "highest_NQR_line_MHz": 0.341}, "Na3": {"Vzz_1e21_V_per_m2": -1.02, "asymmetry": 0.61, "Vzz_axis": "towards a neighbouring F", "isotope": "23Na", "quadrupole_coupling_size_MHz": 2.56, "highest_NQR_line_MHz": 1.36}, "Mn": {"Vzz_1e21_V_per_m2": -4.63, "asymmetry": 0.71, "isotope": "55Mn", "quadrupole_coupling_size_MHz": 37.0, "highest_NQR_line_MHz": 10.3}, "Zr": {"Vzz_1e21_V_per_m2": 2.93, "asymmetry": 0.77, "isotope": "91Zr", "quadrupole_coupling_size_MHz": 12.5, "highest_NQR_line_MHz": 3.43}, "F1": {"Vzz_1e21_V_per_m2": 4.08, "asymmetry": 0.26}, "F2": {"Vzz_1e21_V_per_m2": 3.89, "asymmetry": 0.95}, "F3": {"Vzz_1e21_V_per_m2": 4.23, "asymmetry": 0.58}, "F4": {"Vzz_1e21_V_per_m2": 5.07, "asymmetry": 0.35}, "F5": {"Vzz_1e21_V_per_m2": 5.51, "asymmetry": 0.67}, "F6": {"Vzz_1e21_V_per_m2": 4.49, "asymmetry": 0.72}}}, "structure": {"cell": {"a": 21.013, "b": 7.667, "c": 7.437}, "sites": [["Na", "4a", 0, 0, 0], ["Na", "8e", 0.2601, 0, 0], ["Na", "8g", 0.1231, 0.2542, 0.25], ["Mn", "4b", 0, 0.5, 0], ["Zr", "8g", 0.1355, 0.7823, 0.25], ["F", "4c", 0, 0.388, 0.25], ["F", "8g", 0.0724, 0.9938, 0.25], ["F", "8g", 0.1614, 0.5241, 0.25], ["F", "8g", 0.1951, 0.9919, 0.25], ["F", "16h", 0.0659, 0.2944, 0.5624], ["F", "16h", 0.1841, 0.2386, 0.5132]], "relaxed_in": "r²SCAN+U (U = 1.7 eV on Mn)", "starting_structure": "a measured one from the Crystallography Open Database"}, "ground_state": {"method": "r²SCAN+U", "program": "dft", "energy_above_hull_meV_per_atom": 5, "magnetic_order": "antiferromagnetic"}, "notes_on_the_results": {"notes": ["Where the asymmetry is near 1, Vzz's sign and axis say little."]}, "run_times": {"this_property": ["r²SCAN+U single point with electric field gradients (46 atoms, 75 k-points, spin-polarised): 62 s on 16 vCPUs (AMD EPYC)."]}}